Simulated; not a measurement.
{"formula": "RbBO2", "space_group": "R-3c", "property": "lattice thermal conductivity", "of": {"temperature_K": 300}, "method": {"name": "the phonons' Boltzmann equation with three-phonon, four-phonon and isotope scattering, and wave-like tunnelling between branches, on forces from r²SCAN", "program": "The DFT code, and phono3py 4.13, with our own scripts for the force constants, the four-phonon rates and the isotopes' scattering", "known_error": "In our test of r²SCAN near 300 K on 7 crystals with such strongly damped phonons, it was typically a factor of 1.4 from the measured value, and mostly too low. Our first tests had four-phonon rates from the quartic constants alone. With this record's method, on r²SCAN's or r²SCAN+rVV10's forces from the DFT code, 68 crystals' conductivities near 300 K lay a median of 12% above their measured values, and missed them by a factor of 1.3 on average. Most of those have no molecular ion."}, "notes": ["The conductivity is a mean over directions, for the perfect lattice as it is at 0 K, whether or not that survives to this temperature.", "The force constants were fitted to the forces in 58 randomly displaced supercells, with Born charges found by perturbation theory with r²SCAN.", "The strongest bonds set the cubic forces' share, which says little of a loosely held atom.", "The carriers' medians are weighted by the heat that each mode carries, and that of the free path needn't be the product of the other two. These medians follow whichever modes still carry the heat, so more scattering can raise them.", "Branches are counted from the lowest at each wavevector.", "The phonons' mesh has 189 wavevectors, and a listed mode's share of the heat is that of all its equivalent wavevectors together. The modes nearest Γ also stand for the longer waves that the mesh misses, so their shares, and those of the lowest frequencies, depend on the mesh.", "Tunnelling between branches is in the conductivity, and is left out of the shares of the heat and of the medians.", "An element's sites are numbered in the order in which the structure lists them.", "Wavevectors q are in the reciprocal axes of the conventional cell. After ≡ comes the shortest equivalent one.", "The remaining notes are on the crystal's structure and ground state.", "The gap in r²SCAN is typically 20 to 30% too narrow, by our tests."], "caution": "Some of these results are doubtful; see the notes after them.", "structure": {"cell": {"a": 13.178, "c": 7.719}, "sites": [["Rb", "18e", 0.4388, 0, 0.25], ["B", "18e", 0.1097, 0, 0.25], ["O", "18e", 0.2096, 0, 0.25], ["O", "18e", 0.8952, 0, 0.25]], "relaxed_in": "r²SCAN", "starting_structure": "a measured one from the Crystallography Open Database"}, "values": {"conductivity_W_per_m_K": 0.85, "conductivity_by_axis_W_per_m_K": {"a": 0.93, "b": 0.93, "c": 0.67}, "isotopically_pure_conductivity_W_per_m_K": null, "conductivity_in_100_nm_grains_W_per_m_K": 0.77, "conductivity_by_axis_within_one_100_nm_grain_W_per_m_K": {"a": 0.87, "b": 0.87, "c": 0.58}, "frequency_below_which_heat_is_carried_in_100_nm_grains_cm-1": {"50%": 42, "90%": 115}, "percent_of_heat_by_the_lowest_three_branches_in_100_nm_grains": 65, "lattice_thermal_diffusivity_mm2_per_s": 0.5, "isochoric_heat_capacity_MJ_per_m3_K": 1.7, "heat_carriers": {"median_free_path_nm": 8.4, "median_speed_km_per_s": 1.7, "median_lifetime_ps": 3.3, "percent_of_heat_capacity_that_carries_half_the_heat": 1.2}, "frequency_below_which_heat_is_carried_cm-1": {"50%": 42, "90%": 110}, "percent_of_heat_by_frequency_cm-1": {"0 to 20": 17, "20 to 40": 32, "40 to 60": 25, "60 to 80": 7, "80 to 100": 6, "100 to 120": 5, "120 to 140": 2, "140 to 160": 2, "over 160": 4}, "percent_of_heat_by_branch": {"1": 28, "2": 24, "3": 17, "4": 4, "5": 1, "6": 1, "7 to 72": 25}, "modes_that_carry_the_most_heat": [{"branch": 1, "at": "q = (1/3, 0, 0)", "equivalent_wavevectors": 6, "frequency_cm-1": 17, "speed_km_per_s": 1.7, "lifetime_ps": 21, "percent_of_heat": 7.2}, {"branch": 3, "at": "q = (1/3, 0, 0)", "equivalent_wavevectors": 6, "frequency_cm-1": 42, "speed_km_per_s": 3.8, "lifetime_ps": 3.3, "percent_of_heat": 5.3}, {"branch": 2, "at": "q = (1/3, 0, 0)", "equivalent_wavevectors": 6, "frequency_cm-1": 22, "speed_km_per_s": 2.3, "lifetime_ps": 5.9, "percent_of_heat": 3.7}, {"branch": 3, "at": "q = (1/3, 0, 1/7)", "equivalent_wavevectors": 6, "frequency_cm-1": 44, "speed_km_per_s": 3.3, "lifetime_ps": 3.4, "percent_of_heat": 3.5}, {"branch": 3, "at": "q = (0, 1/3, 1/7)", "equivalent_wavevectors": 6, "frequency_cm-1": 46, "speed_km_per_s": 3.3, "lifetime_ps": 3.2, "percent_of_heat": 3.1}, {"branch": 2, "at": "q = (0, 0, 1/7)", "equivalent_wavevectors": 2, "frequency_cm-1": 11, "speed_km_per_s": 1.7, "lifetime_ps": 44, "percent_of_heat": 2.9}, {"branch": 1, "at": "q = (0, 0, 1/7)", "equivalent_wavevectors": 2, "frequency_cm-1": 11, "speed_km_per_s": 1.7, "lifetime_ps": 44, "percent_of_heat": 2.9}, {"branch": 2, "at": "q = (0, 1/3, 1/7)", "equivalent_wavevectors": 6, "frequency_cm-1": 23, "speed_km_per_s": 2.1, "lifetime_ps": 6.5, "percent_of_heat": 2.7}], "heat_capacity_weighted_anharmonic_linewidth_percent_of_frequency": 4.2, "cubic_forces_at_classical_thermal_displacements_percent_of_harmonic": 15, "four_phonon_percent_of_heat_carrying_phonons_scattering": 6, "tunnelling_percent_of_conductivity": 27}, "ground_state": {"method": "r²SCAN", "program": "dft", "energy_above_hull_meV_per_atom": 0, "magnetic_order": "none"}, "notes_on_the_results": {"notes": ["The isotopes' scattering is by Tamura's formula, with each atom's density of modes from our own sum over 13,888 wavevectors, in place of phono3py's widths.", "The four-phonon rates are our own sum of the golden rule. Beside the quartic constants, their amplitude has the cubic ones in second order, which cancel much of the quartic term where stiff bonds swing.", "Resonances, which the three-phonon rates already count, are subtracted from the four-phonon ones, and a rate that then falls below zero is set to zero.", "The isotopically pure conductivity isn't given, since it's sensitive to the four-phonon rates. A mode whose rate is set to zero may be left with hardly any scattering but the isotopes'.", "The conductivity along a and b may not be converged, since the mesh of phonons has no more wavevectors along a and b than the coarser one that checks it.", "The conductivity would be 5% higher without four-phonon scattering, and 1% lower in the relaxation-time approximation.", "Our own correction for the longest sound waves, which phono3py's mesh samples poorly, gives 11% of the conductivity.", "The grains' walls are taken to scatter every phonon. The conductivity in grains includes 0.23 W/(m K) of tunnelling, which was calculated again with the walls' scattering added to the modes' widths. The values by axis within one grain include tunnelling.", "Tunnelling isn't calculated again for the mean value without four-phonon scattering, but is held at 0.23 W/(m K).", "By the fitted force constants, the lowest optical mode at Γ is 41 cm⁻¹, with 44% of its kinetic energy on Rb, 40% on O (33% on O2) and 16% on B; and the lowest mode of the waves that double the cell, at q = (0, 1/2, 1) ≡ (1/2, 1/2, 0), is 33 cm⁻¹, moving the atoms mostly along c, with 74% of its kinetic energy on Rb and 22% on O (13% on O1). Under 40 cm⁻¹ the fit can be off by tens of cm⁻¹, and can hide a weak instability. A mode can be low because its atoms are heavy, so these shares needn't show which atom is held most loosely.", "At 300 K its phonons are strongly damped. Heat then also shifts their frequencies, which is left out, and can change the value by a third or more.", "A separate calculation of its harmonic spectrum, by frozen waves, found no imaginary mode at its own wavevectors."]}, "run_times": {"this_property": ["Drawing of randomly displaced supercells: 2 s on 4 vCPUs (AMD EPYC).", "r²SCAN single point, 58 runs: from 7 s (72 atoms, 4 k-points) to 60 s (120 atoms, 2×2×2 k-mesh) on 16 vCPUs, summing to 14 min.", "r²SCAN single point, 4 runs: from 14 s (96 atoms, 1 k-point) to 18 s (72 atoms, 2 k-points) on 4 vCPUs (AMD EPYC), summing to 66 s.", "r²SCAN DFPT permittivity and Born charges with their ground state (24 atoms, 3×3×3 k-mesh, further k-points of its own for the field's response): 14 s on 16 vCPUs (AMD EPYC).", "phono3py and our own script, phonon Boltzmann transport with three-phonon scattering and randomly sampled four-phonon processes, after a fit of force constants to given forces (24 atoms, 189 three-phonon q-points): 13 min on 16 vCPUs (AMD EPYC).", "Together these used 7.2 vCPU-hours."]}}